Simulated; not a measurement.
{"formula": "BiIn2TaO8", "space_group": "Cmmm", "property": "effective masses", "method": {"name": "r²SCAN without spin–orbit coupling or phonons, as the bare bands' conductivity masses, averaged over each edge's carriers at 300 K", "program": "The DFT code and BoltzTraP2 26.3.1"}, "notes": ["A carrier's mass is the harmonic mean over directions.", "The distance to the next band is the least at one k-point, among the states within 0.1 eV of the edge.", "Spin–orbit coupling on its heavy atoms can change the masses markedly.", "The remaining notes are on the crystal's structure and ground state.", "The gap of an oxide of Zn, Cd, In or tetravalent Sn in r²SCAN is often half the real one."], "caution": "Some of these results are doubtful; see the notes after them.", "structure": {"cell": {"a": 6.755, "b": 6.977, "c": 6.535}, "sites": [["Bi", "2a", 0, 0, 0], ["In", "4l", 0, 0.5, 0.2572], ["Ta", "2d", 0, 0, 0.5], ["O", "4g", 0.3023, 0, 0], ["O", "4h", 0.2902, 0, 0.5], ["O", "8n", 0, 0.1867, 0.2633]], "relaxed_in": "r²SCAN", "starting_structure": "a calculated one from the Alexandria database"}, "values": {"electron_mass_mₑ": 0.32, "electron_masses_by_direction_mₑ": {"along c": 0.25, "along a": 0.28, "along b": 0.59}, "electron_density_of_states_mass_mₑ": 0.33, "effective_density_of_conduction_states_at_300_K_per_cm3": 4.7e+18, "conduction_bottom_at": "Γ", "distance_to_the_next_conduction_band_eV": 3.16, "hole_mass_mₑ": 2.0, "hole_masses_by_direction_mₑ": {"along a": 1.9, "along c": 2.1, "along b": 2.2}, "hole_density_of_states_mass_mₑ": 1.9, "effective_density_of_valence_states_at_300_K_per_cm3": 6.8e+19, "valence_top_at": "Γ", "distance_to_the_next_valence_band_eV": 0.3}, "ground_state": {"method": "r²SCAN", "program": "dft", "energy_above_hull_meV_per_atom": 69, "magnetic_order": "none"}, "notes_on_the_results": {"notes": ["The gap of these bands, 0.66 eV, is well under HSE06's with spin–orbit coupling, 1.71, so a light band's mass is probably too light."], "on_the_method": {"known_error": "These bands' gap is far from HSE06's, which our tests don't cover, and a light band's mass can then be off by a factor of two or more."}}, "run_times": {"this_property": ["r²SCAN single point with band energies (12 atoms, 150 k-points, bands at 75 k-points): 17 s on 4 vCPUs (AMD EPYC).", "r²SCAN single point with band energies, 5 runs (12 atoms, 150 k-points): from 7 s (bands at 132 k-points) to 11 s (bands at 320 k-points) on 16 vCPUs (AMD EPYC), summing to 46 s.", "BoltzTraP2, band interpolation and Boltzmann transport (12 atoms, 4 bands, 486 irreducible k-points): 27 s on 4 vCPUs (AMD EPYC).", "Together these used 15 vCPU-minutes."]}}